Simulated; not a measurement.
{"series": "Crystals of M(C11H11)(allyl)(CO)2 (C11H11 is Cc1ccc(C)[c-]2cccc12; allyl is C=C[CH2-])", "what_changes": "the metal M, or the crystal's form", "about": "These values are gathered from the members' own records, and the series may have further members that aren't given here. A pair of members is compared in the methods that have both. The methods disagree on it if two put it in opposite orders, each by more than any stated margin, and it's otherwise too close to tell if one is within that margin. Signs are counted likewise. A percentage is null where the mean size is within the margin. Agreement between methods doesn't show that they're right.", "quantities": [{"quantity": "the static energy of sublimation, in kJ/mol", "methods_and_checks": ["Plane-wave PAW DFT in VASP 6.6.1, at 520 eV, without spin–orbit coupling. rev-vdW-DF2 relaxed the crystal, with its cell and in its starting symmetry unless a mode at Γ proved clearly unstable, and the free molecule. r²SCAN-D4, r²SCAN+rVV10 and, in all but the dearest crystals, PBE0-D4 are single points on those structures. The compound is taken to stay this crystal and to evaporate whole: melting, other crystal forms, the loss of a ligand and decomposition weren't calculated, so a value doesn't show that it can be sublimed. In a check against measurements, rev-vdW-DF2 met our marks for enthalpies and temperatures, but missed our mark for changes between like compounds. They're mostly halides, carbonyls, cyclopentadienyls and β-diketonates, with no amide or alkoxide. Some vibrations, single points and gases' shapes were redone after its first scores. On 69 measured crystals the enthalpy's mean error was 13% in rev-vdW-DF2, 13% in r²SCAN-D4, 19% in r²SCAN+rVV10 and 11% in PBE0-D4, with biases of +8%, +3%, +17% and +3%. Part of that is the measurements', as two of one compound differ by 13% on average, in the 39 that have several. In rev-vdW-DF2 the change between 92 like pairs was off by 14 kJ/mol (81% of its mean size), with the right sign in 40 of the 53 changes of 10 kJ/mol or more. On 29, the kelvins at which a measured pressure is reached were off by 8%, 12%, 8% and 12%, in that order of methods, and the pressures by a mean 1.0, 1.6, 1.0 and 1.7 powers of ten. For the 16 metal-organics, hypothetical packings included, log10 of the calculated pressure over the measured one averaged +1.2, +1.9, +0.1 and +2.4, and 9 M(acac)3's entropies of sublimation were 12 to 20% too high, which r²SCAN+rVV10's high enthalpies offset. Hypothetical packings were off by 24% in 25 enthalpies and 15% in 6 temperatures, in rev-vdW-DF2. The worst temperature, ZrBr4's, was off by -44%."], "members": [{"member": "Mo(C11H11)(allyl)(CO)2 in P2_1/c, COD 4089501", "rev-vdW-DF2": 118.4, "r²SCAN-D4": 107.9, "r²SCAN+rVV10": 122.7, "PBE0-D4": 104.7}, {"member": "W(C11H11)(allyl)(CO)2 in P2_1/c, hypothetical, packed as its analogue in COD 4089501", "rev-vdW-DF2": 122.8, "r²SCAN-D4": 112.9, "r²SCAN+rVV10": 127.7, "PBE0-D4": 111.4}], "agreement": {"margin": 2.0, "all methods": {"on_each_member's_sign": {"agree": 2, "disagree": 0}, "on_each_pair's_order": {"agree": 1, "disagree": 0}}, "r²SCAN-D4 against rev-vdW-DF2": {"on_each_member's_sign": {"agree": 2, "disagree": 0}, "on_each_pair's_order": {"agree": 1, "disagree": 0}, "mean_difference": -10.2, "mean_absolute_difference_as_percent_of_the_mean_size": 8.5, "mean_absolute_difference_in_changes_between_members_as_percent_of_their_mean_size": 13.6}, "r²SCAN+rVV10 against rev-vdW-DF2": {"on_each_member's_sign": {"agree": 2, "disagree": 0}, "on_each_pair's_order": {"agree": 1, "disagree": 0}, "mean_difference": 4.6, "mean_absolute_difference_as_percent_of_the_mean_size": 3.8, "mean_absolute_difference_in_changes_between_members_as_percent_of_their_mean_size": 13.6}, "PBE0-D4 against rev-vdW-DF2": {"on_each_member's_sign": {"agree": 2, "disagree": 0}, "on_each_pair's_order": {"agree": 1, "disagree": 0}, "mean_difference": -12.5, "mean_absolute_difference_as_percent_of_the_mean_size": 10.4, "mean_absolute_difference_in_changes_between_members_as_percent_of_their_mean_size": 52.3}}}]}